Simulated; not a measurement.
{"material": "amorphous SiO₂/largely crystalline HfO₂ with an oxide layer of 50% Ge and 50% La, at 3.6×10¹⁴ cations/cm²", "family": "thinner and thicker dipole layers between amorphous silica and largely crystalline hafnia", "design": {"dopant": "La", "codopant": "Ge", "share": 50, "cations": 4}, "added_cations_1e14_per_cm2": {"Ge": 1.81, "La": 1.81}, "method": "Learned potentials made this structure. NEP89 quenched the two films, and PET-MAD relaxed them, and then, with every mass set to 25 u, melted the middle of the stack at 5000 K, held it at 3200 K for 4.5 ps, cooled it to 1400 K in 9 ps and then to 100 K, and relaxed it. r²SCAN at 500 eV (PAW, Γ point, dipole correction) then relaxed it for up to 12 steps, towards 0.12 eV/Å. Atoms tagged 0 stayed where the potentials put them, and those tagged 2 moved as one body. The undoped stacks' and crystalline oxides' values were calculated beforehand in the DFT code, with the same PAW files. A threshold shift is the vacuum step of a blank, which is the same stack with a layer of HfO₂, less this stack's. The blank's layer has as many cations as this one. What HSE06 adds to the blank is taken from a blank with eight. No cell was tested for whether bonds still join the silica to the hafnia.", "check_against_measurements": "At this dose the method failed its check. With La, Al and Y, mean shifts from the blank were 0.165 V off, where predicting no shift gives 0.166, though the three came out in the measured order. From the stack with no layer, which wasn't the check's zero, they were 0.05 V off. The measured values were interpolated or scaled from other doses, and the other elements and quantities are unchecked at this one. No measured shift was compared for Ge. Measured with La alone, in other stacks: −55 mV for each 10¹⁴/cm² (Suarez-Segovia et al., IEEE Electron Device Letters), and −0.35 V from a cap of unknown dose (Sato et al., VLSI Symposium 2008).", "limits": "There is no silicon channel, gate metal or fixed charge, and the layer was put at the interface by hand. The potentials have no explicit long-range electrostatics. PET-MAD's energies favour large dipoles more than r²SCAN's do, so it probably exaggerates differences between layers. The slab's free faces can set its gap. The melt's height is fixed by an assumed volume for each oxide, which the added thickness mostly repeats.", "note": "This is one small glass. Its step scatters from glass to glass by 0.6 to 1.2 V, depending on the layer, so only the mean of many is a prediction. A state's shares are as the DFT code divides it among the atoms, and another division would give other shares.", "zero_of_the_shifts": "The blank only adds HfO₂ to HfO₂, which should shift nothing, yet its vacuum step lies 0.21 ± 0.05 V from that of the stack with no layer, for an unknown cause. So the zero of these shifts is unsure by about that much, and those from the blank were mostly more negative than the measured ones.", "threshold_shift_of_all_cells_V": {"mean": -0.225, "standard_error": 0.069, "cells": 127, "mean_from_the_stack_with_no_layer": -0.007}, "r2SCAN": {"vacuum_step_hafnia_less_silica_eV": -2.35, "slab_gap_eV": 3.604, "highest_filled_state_shares": {"O": 0.96, "Si": 0.03, "Hf": 0.0, "Ge": 0.0, "La": 0.0}, "lowest_empty_state_shares": {"O": 0.47, "Si": 0.0, "Hf": 0.53, "Ge": 0.0, "La": 0.0}, "threshold_shift_V": 0.532, "largest_force_left_eV_per_angstrom": 0.108, "dopants": {"Ge": {"effective_coordination_number": 4.43, "oxygen_bond_angstrom": 1.797, "share_of_its_oxygens_on_Si": 0.22, "share_of_its_oxygens_on_Hf": 0.78}, "La": {"effective_coordination_number": 5.22, "oxygen_bond_angstrom": 2.426, "share_of_its_oxygens_on_Si": 0.18, "share_of_its_oxygens_on_Hf": 0.82}}, "Si_O_Si_bridges": 44, "oxygens_on_one_Si": 8, "O_O_bonds": 0}, "structure_from_the_learned_potentials": {"cell_angstrom": [10.5, 10.5, 28.0], "elements": "O O O Si O O Si Si O O O O O O Si O O Si Si O O O Si O O Si Si Si Si O O O Si Si O O O O O O O O O Si O Si O O O O O O Si Si Si O Si O Si O Si O O Si O Si Si O O O O O O O Hf Hf O O O Hf O O O Hf O Hf Hf O O O O Hf O Hf O O Hf O Hf O Hf O O Hf O Hf O O O O O O Hf O O O O Hf Hf Hf O O O O O Hf O Hf O O O Hf Hf Hf O O Hf O Hf O O O O O Ge O Ge O O O La La O O O", "tags": "01010100010011000111100111110000001010000111001100110011100000001111001121211112211112222111111121111222212212222111221122211112121121122122112111111111111", "positions_angstrom": [[1.491, 1.993, 8.801], [1.863, 4.193, 10.177], [9.067, 2.102, 5.296], [5.407, 8.448, 11.773], [9.126, 8.83, 7.453], [2.817, 1.066, 18.847], [10.117, 4.784, 8.177], [3.852, 3.66, 6.464], [1.049, 8.034, 7.52], [4.554, 8.366, 10.409], [8.272, 7.332, 5.453], [5.706, 0.946, 8.023], [7.494, 1.841, 10.022], [0.341, 10.158, 9.007], [5.2, 6.271, 7.079], [8.322, 10.027, 5.258], [3.523, 3.583, 8.025], [0.778, 0.958, 9.854], [6.949, 3.158, 13.112], [7.592, 4.651, 13.048], [0.1, 8.418, 16.719], [2.605, 4.09, 5.552], [10.39, 8.672, 8.456], [1.759, 0.676, 11.124], [0.783, 6.141, 11.551], [8.593, 1.459, 11.189], [7.276, 9.557, 11.029], [0.538, 4.674, 10.932], [1.323, 4.971, 5.927], [8.034, 4.657, 5.649], [4.728, 7.453, 6.073], [4.507, 6.543, 8.526], [7.152, 0.854, 8.774], [3.943, 8.838, 6.369], [2.298, 7.427, 9.823], [4.949, 4.838, 6.375], [9.92, 4.743, 9.754], [9.481, 3.463, 7.473], [6.614, 1.457, 5.577], [8.233, 0.871, 7.555], [0.058, 4.29, 5.187], [7.209, 9.863, 9.437], [3.854, 4.608, 12.641], [3.721, 7.814, 9.172], [1.112, 4.947, 7.555], [1.286, 8.006, 5.907], [10.015, 1.758, 10.511], [3.804, 2.72, 10.445], [4.82, 10.1, 5.942], [6.773, 6.34, 7.34], [8.201, 2.155, 12.625], [10.255, 7.838, 9.838], [9.26, 3.594, 5.856], [5.319, 1.043, 6.432], [2.681, 3.083, 9.317], [4.745, 7.758, 13.02], [4.082, 3.136, 12.017], [9.29, 6.03, 7.538], [9.034, 8.709, 5.829], [0.013, 8.662, 5.179], [8.076, 6.075, 6.456], [2.578, 8.879, 5.519], [1.52, 6.485, 5.43], [8.101, 0.973, 5.932], [5.679, 2.826, 12.206], [2.002, 0.996, 12.718], [1.038, 7.544, 10.823], [1.219, 8.541, 12.054], [3.565, 8.89, 7.948], [4.25, 2.17, 6.036], [3.133, 2.132, 12.893], [9.66, 6.652, 14.36], [6.897, 5.332, 22.114], [10.353, 9.482, 14.286], [4.185, 5.569, 22.214], [6.84, 0.019, 16.767], [8.573, 10.364, 11.568], [8.125, 10.236, 15.185], [10.48, 3.946, 12.235], [4.301, 1.667, 22.254], [8.209, 0.218, 22.256], [5.9, 10.038, 11.823], [10.125, 3.401, 18.204], [9.622, 5.393, 18.363], [6.637, 2.947, 14.679], [6.966, 7.26, 21.428], [1.403, 3.525, 20.645], [5.263, 7.282, 22.647], [10.482, 3.45, 22.234], [5.598, 5.255, 16.393], [5.359, 9.157, 16.836], [9.449, 4.785, 13.691], [9.692, 3.289, 14.924], [9.699, 1.198, 14.773], [8.266, 1.358, 19.901], [3.902, 3.318, 17.246], [9.559, 9.04, 22.049], [0.583, 7.066, 18.922], [6.541, 3.298, 16.608], [8.478, 10.013, 17.834], [9.752, 8.678, 18.659], [8.025, 8.018, 22.821], [8.312, 6.142, 20.283], [9.175, 5.069, 21.808], [5.692, 1.916, 20.821], [1.655, 7.057, 16.829], [2.715, 2.076, 21.172], [4.895, 5.356, 20.399], [0.344, 10.281, 18.972], [2.331, 4.982, 21.651], [2.98, 10.458, 22.413], [8.484, 8.973, 20.339], [6.387, 3.838, 20.666], [5.884, 3.576, 18.731], [3.347, 9.266, 20.083], [2.401, 4.398, 19.016], [10.258, 6.729, 22.294], [4.174, 8.896, 21.884], [4.754, 8.607, 18.591], [9.077, 8.232, 15.384], [4.632, 3.617, 22.728], [5.493, 10.477, 22.374], [8.02, 3.256, 21.712], [0.363, 5.524, 16.807], [7.882, 4.84, 17.332], [9.614, 1.38, 18.274], [0.168, 1.257, 16.472], [9.386, 1.761, 21.591], [7.184, 7.383, 15.574], [0.207, 0.312, 22.201], [5.828, 6.83, 18.372], [4.531, 1.795, 18.492], [6.829, 0.076, 20.748], [4.126, 5.202, 18.065], [2.547, 10.209, 13.569], [2.878, 7.31, 22.11], [1.688, 0.18, 20.68], [7.002, 7.984, 11.387], [1.294, 6.787, 20.902], [5.799, 8.731, 20.481], [0.322, 1.858, 20.137], [0.019, 5.054, 20.273], [0.836, 8.756, 21.017], [5.81, 0.141, 18.871], [6.974, 6.427, 17.027], [3.251, 7.247, 18.143], [1.434, 8.877, 13.764], [2.124, 7.663, 14.862], [2.91, 5.489, 16.335], [0.612, 1.421, 13.436], [4.277, 6.057, 14.305], [1.521, 3.406, 16.725], [5.46, 1.501, 16.704], [7.97, 1.922, 17.054], [8.571, 7.183, 17.711]]}, "structure_after_r2SCAN": {"cell_angstrom": [10.5, 10.5, 28.0], "elements": "O O O Si O O Si Si O O O O O O Si O O Si Si O O O Si O O Si Si Si Si O O O Si Si O O O O O O O O O Si O Si O O O O O O Si Si Si O Si O Si O Si O O Si O Si Si O O O O O O O Hf Hf O O O Hf O O O Hf O Hf Hf O O O O Hf O Hf O O Hf O Hf O Hf O O Hf O Hf O O O O O O Hf O O O O Hf Hf Hf O O O O O Hf O Hf O O O Hf Hf Hf O O Hf O Hf O O O O O Ge O Ge O O O La La O O O", "tags": "01010100010011000111100111110000001010000111001100110011100000001111001121211112211112222111111121111222212212222111221122211112121121122122112111111111111", "positions_angstrom": [[1.491, 1.993, 8.801], [1.911, 4.177, 10.177], [9.067, 2.102, 5.296], [5.397, 8.439, 11.727], [9.126, 8.83, 7.453], [2.59, 0.618, 18.493], [10.117, 4.784, 8.177], [3.852, 3.66, 6.464], [1.049, 8.034, 7.52], [4.515, 8.43, 10.382], [8.272, 7.332, 5.453], [5.706, 0.946, 8.023], [7.56, 1.812, 10.012], [0.359, 10.142, 8.981], [5.2, 6.271, 7.079], [8.322, 10.027, 5.258], [3.523, 3.583, 8.025], [0.842, 0.91, 9.829], [6.929, 2.925, 12.942], [7.566, 4.414, 12.927], [-0.03, 8.029, 16.466], [2.605, 4.09, 5.552], [10.39, 8.672, 8.456], [1.836, 0.548, 11.059], [0.805, 6.103, 11.527], [8.671, 1.333, 11.11], [7.3, 9.472, 10.971], [0.575, 4.635, 10.922], [1.323, 4.971, 5.927], [8.034, 4.657, 5.649], [4.728, 7.453, 6.073], [4.507, 6.543, 8.526], [7.152, 0.854, 8.774], [3.943, 8.838, 6.369], [2.296, 7.378, 9.788], [4.949, 4.838, 6.375], [9.948, 4.708, 9.758], [9.481, 3.463, 7.473], [6.614, 1.457, 5.577], [8.233, 0.871, 7.555], [0.058, 4.29, 5.187], [7.194, 9.847, 9.4], [3.924, 4.41, 12.571], [3.711, 7.81, 9.159], [1.112, 4.947, 7.555], [1.286, 8.006, 5.907], [10.092, 1.702, 10.51], [3.769, 2.571, 10.381], [4.82, 10.1, 5.942], [6.773, 6.34, 7.34], [8.248, 1.951, 12.569], [10.237, 7.801, 9.809], [9.26, 3.594, 5.856], [5.319, 1.043, 6.432], [2.68, 3.059, 9.291], [4.706, 7.758, 12.957], [4.102, 2.944, 11.936], [9.29, 6.03, 7.538], [9.034, 8.709, 5.829], [0.013, 8.662, 5.179], [8.076, 6.075, 6.456], [2.578, 8.879, 5.519], [1.52, 6.485, 5.43], [8.101, 0.973, 5.932], [5.7, 2.6, 11.995], [2.025, 0.822, 12.663], [1.028, 7.491, 10.768], [1.184, 8.523, 11.968], [3.565, 8.89, 7.948], [4.25, 2.17, 6.036], [3.17, 1.948, 12.852], [9.587, 6.427, 14.197], [6.677, 4.859, 21.776], [10.252, 9.258, 14.155], [3.965, 5.096, 21.876], [6.61, -0.417, 16.383], [8.652, 10.231, 11.46], [7.909, 9.894, 14.81], [10.552, 3.86, 12.219], [4.082, 1.193, 21.915], [7.989, -0.256, 21.918], [5.975, 9.998, 11.82], [9.94, 2.939, 17.892], [9.449, 4.919, 18.027], [6.56, 2.591, 14.455], [6.746, 6.786, 21.09], [1.183, 3.052, 20.307], [5.043, 6.809, 22.309], [10.263, 2.976, 21.895], [5.425, 4.844, 16.128], [5.114, 8.712, 16.479], [9.399, 4.537, 13.647], [9.64, 2.969, 14.789], [9.533, 0.848, 14.462], [8.048, 0.865, 19.565], [3.699, 2.877, 16.91], [9.339, 8.566, 21.711], [0.379, 6.592, 18.596], [6.322, 2.87, 16.351], [8.278, 9.467, 17.397], [9.563, 8.223, 18.352], [7.806, 7.544, 22.482], [8.092, 5.669, 19.945], [8.955, 4.596, 21.47], [5.472, 1.443, 20.482], [1.465, 6.628, 16.539], [2.496, 1.603, 20.834], [4.675, 4.883, 20.061], [0.121, 9.834, 18.658], [2.111, 4.509, 21.313], [2.76, 9.985, 22.075], [8.264, 8.5, 20.001], [6.167, 3.365, 20.328], [5.652, 3.1, 18.421], [3.127, 8.82, 19.752], [2.19, 3.964, 18.687], [10.038, 6.256, 21.956], [3.954, 8.423, 21.545], [4.559, 8.168, 18.25], [8.887, 7.955, 15.188], [4.412, 3.143, 22.39], [5.273, 10.004, 22.036], [7.8, 2.783, 21.374], [0.183, 5.076, 16.466], [7.686, 4.394, 17.048], [9.409, 0.939, 17.937], [-0.036, 0.835, 16.184], [9.166, 1.288, 21.252], [6.988, 6.999, 15.294], [-0.013, -0.162, 21.863], [5.684, 6.44, 18.086], [4.305, 1.33, 18.14], [6.609, -0.397, 20.41], [3.894, 4.755, 17.752], [2.513, 10.055, 13.581], [2.658, 6.836, 21.771], [1.468, -0.293, 20.342], [6.96, 7.911, 11.298], [1.075, 6.314, 20.564], [5.58, 8.257, 20.142], [0.097, 1.395, 19.81], [-0.197, 4.582, 19.946], [0.617, 8.282, 20.678], [5.6, -0.324, 18.521], [6.813, 6.004, 16.74], [3.054, 6.794, 17.866], [1.376, 8.722, 13.691], [2.043, 7.426, 14.691], [2.741, 5.089, 16.005], [0.595, 1.226, 13.315], [4.272, 5.963, 14.149], [1.314, 2.95, 16.321], [5.244, 1.065, 16.358], [7.739, 1.458, 16.784], [8.442, 6.719, 17.342]]}, "run_times": ["melt and quench of 2 cells with the learned potential PET-MAD, 64 runs (155 atoms): 2,180 to 5,433 s each on 4 vCPUs (AMD EPYC, Intel Xeon).", "r²SCAN relaxation, 128 runs (155 atoms): 104 to 811 s each on 16 vCPUs (AMD EPYC, Intel Xeon).", "HSE06 single point, 4 runs (155 atoms): 494 to 588 s each on 16 vCPUs (AMD EPYC)."]}